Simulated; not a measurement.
{"formula": "CsPbPO4", "space_group": "Pnma", "property": "orbital make-up of the electronic states", "method": {"name": "r²SCAN, with Löwdin's projections of the states", "program": "our DFT code", "known_error": "In our tests on 61 crystals, our DFT code and VASP agreed within 0.05 eV on a centre and 1 point on a share nine times in ten, but another choice of orbitals often changes a share by 10 to 60% of itself, and typically moves a centre by 0.1 eV, or by 0.3 for an early metal's d and 0.7 for a metal's p."}, "notes": ["Our DFT code projects the states on free atoms' orbitals, made orthogonal by Löwdin's method, and our own script averages over energy, so counts and shares are approximate.", "A shell's centre is the mean energy of the middle 80% of its filled states, over all its element's atoms, and its marks are the means around their 10% and 90% points. Its count includes its share of the bonds, so a formally empty shell has one too.", "What a shell has below the lowest energy that is counted, as in the 2s bands of N, O and F, is left out, so its count can be short.", "Energies are from the valence-band top, and states are counted down to −12 eV, or −17 for Cs 5p and Pb 6s. A shell may have gaps between its marks, so its centre is a mean and needn't be a level. Weight in a distant band can pull a mark far out, and the centre too.", "The shares of the highest filled and the lowest empty state are means over any states that are degenerate with them. Those within 0.3 eV can differ, since a flatter band nearby can outweigh that state.", "The rest of the states lies in shells that aren't named, such as most elements' outer s, or in no orbital, as between the atoms. Most metals' empty p shells aren't projected on, so their neighbours' counts and shares take in part of that weight.", "The empty d shell of Cs isn't projected on, so the other atoms' shares take in part of that weight.", "These states are calculated without spin–orbit coupling, which would split Cs 5p and Pb 6p.", "The remaining notes are on the crystal's structure and ground state.", "The gap in r²SCAN is typically 20 to 30% too narrow, by our tests.", "With spin–orbit coupling a gap in r²SCAN is usually too narrow, so it needn't be nearer the real one than the gap without."], "structure": {"cell": {"a": 9.956, "b": 5.672, "c": 9.092}, "sites": [["Cs", "4c", 0.0235, 0.25, 0.1492], ["Pb", "4c", 0.1582, 0.25, 0.593], ["P", "4c", 0.3336, 0.25, 0.9129], ["O", "4c", 0.3981, 0.25, 0.7599], ["O", "4c", 0.4432, 0.25, 0.0351], ["O", "8d", 0.2448, 0.0267, 0.9336]], "relaxed_in": "r²SCAN", "starting_structure": "a calculated one from the Materials Project"}, "values": {"filled_shells": {"Cs 5p": {"electrons_per_atom": 5.9, "centre_eV": -6.44, "lower_mark_eV": -7.0, "upper_mark_eV": -5.3}, "Pb 6s": {"electrons_per_atom": 1.8, "centre_eV": -5.1, "lower_mark_eV": -7.8, "upper_mark_eV": -0.3}, "Pb 6p": {"electrons_per_atom": 0.9, "centre_eV": -2.93, "lower_mark_eV": -6.1, "upper_mark_eV": -0.7}, "P 3p": {"electrons_per_atom": 1.0, "centre_eV": -4.61, "lower_mark_eV": -6.0, "upper_mark_eV": -3.4}, "O 2p": {"electrons_per_atom": 5.0, "centre_eV": -2.4, "lower_mark_eV": -5.8, "upper_mark_eV": -0.4}}, "shares_within_0.3_eV_of_the_valence_band_top_percent": {"O 2p": 81, "Pb 6s": 14, "Pb 6p": 2, "the rest": 3}, "shares_within_0.3_eV_of_the_conduction_band_bottom_percent": {"Pb 6p": 74, "O 2p": 8, "P 3p": 1, "Pb 6s": 1, "the rest": 17}, "shares_of_the_highest_filled_state_percent": {"O 2p": 70, "Pb 6s": 23, "Pb 6p": 4, "P 3p": 1, "the rest": 2}, "shares_of_the_lowest_empty_state_percent": {"Pb 6p": 80, "O 2p": 6, "the rest": 14}}, "ground_state": {"method": "r²SCAN", "program": "our DFT code", "energy_above_hull_meV_per_atom": 0, "magnetic_order": "none"}, "notes_on_the_results": {"notes": ["The highest energy at which Cs 5p holds most of the states is −5.89 eV, with no empty range between that and the next filled states."]}, "run_times": {"this_property": ["Our DFT code, r²SCAN single point with density of states (28 atoms, 45 k-points, 360-point k-mesh for the density of states): 59 s on 16 vCPUs (AMD EPYC)."]}}